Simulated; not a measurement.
{"formula": "AlHf3N2", "space_group": "P6_3/mmc", "property": "electric field gradients and quadrupole couplings", "method": {"name": "r²SCAN", "program": "dft", "known_error": "In our tests on 74 crystals, 83 quadrupole couplings of various elements lay typically 10% from the measured ones, and within 25% four times in five, though small ones can be far off."}, "notes": ["The gradients are for atoms at rest. Vzz is the tensor's principal value of largest size. A coupling is the size of eQVzz/h, for the isotope's tabulated quadrupole moment Q (Stone, IAEA, INDC(NDS)-0833, 2021). A site's number counts its element's sites in the structure's order.", "Spin–orbit coupling is left out, which can move the gradients at and beside Hf. In our tests it moved some heavy elements' by next to nothing, and Bi's in Bi₂Se₃ by over half."], "caution": "Some of these results are doubtful; see the notes after them.", "structure": {"cell": {"a": 3.17, "c": 19.639}, "sites": [["Al", "2b", 0, 0, 0.25], ["Hf", "2a", 0, 0, 0], ["Hf", "4f", "1/3", "2/3", 0.1344], ["N", "4f", "1/3", "2/3", 0.5654]], "relaxed_in": "r²SCAN", "starting_structure": "a calculated one, made by putting other elements into a structure from the Materials Project or the Crystallography Open Database and relaxing it with the learned potential PET-OMat"}, "values": {"sites": {"Al": {"Vzz_1e21_V_per_m2": -4.34, "asymmetry": 0.0, "Vzz_axis": "along c", "isotope": "27Al", "quadrupole_coupling_size_MHz": 15.4, "highest_NQR_line_MHz": 4.62}, "Hf1": {"Vzz_1e21_V_per_m2": -0.63, "asymmetry": 0.0, "isotope": "177Hf", "quadrupole_coupling_size_MHz": 51.7, "highest_NQR_line_MHz": 11.1}, "Hf2": {"Vzz_1e21_V_per_m2": 8.6, "asymmetry": 0.0, "isotope": "177Hf", "quadrupole_coupling_size_MHz": 701, "highest_NQR_line_MHz": 150}, "N": {"Vzz_1e21_V_per_m2": -0.29, "asymmetry": 0.0, "isotope": "14N", "quadrupole_coupling_size_MHz": 0.143, "highest_NQR_line_MHz": 0.107}}}, "ground_state": {"method": "r²SCAN", "program": "dft", "energy_above_hull_meV_per_atom": 31, "magnetic_order": "none"}, "notes_on_the_results": {"notes": ["By Löwdin's projections, Al's p orbital along the axis of Vzz holds 1.00 electrons, and the two across it 0.65 each on average. These counts move charge from anions to cations, so they compare only between sites with like neighbours, and to about 0.03 electron. In our tests such counts followed large changes of a gradient, but not always those of about 10%.", "At Hf1, Hf2 and N, a coarser mesh of k-points may change the gradient by up to a quarter, or by 0.04 × 10²¹ V/m² where it is small."]}, "run_times": {"this_property": ["r²SCAN single point with electric field gradients (12 atoms, 1,600 k-points): 20 s on 16 vCPUs (AMD EPYC).", "r²SCAN single point with electric field gradients (12 atoms, 768 k-points): 25 s on 4 vCPUs (AMD EPYC).", "r²SCAN single point (12 atoms, 768 k-points): 25 s on 4 vCPUs (AMD EPYC).", "Together these used 8.7 vCPU-minutes."]}}